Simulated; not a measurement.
{"formula": "Tl4GeS4", "space_group": "Cc", "property": "dielectric response", "method": {"name": "r²SCAN perturbation theory for the field, and r²SCAN+rVV10 finite displacements for the vibrations, at 0 K", "program": "dft", "known_error": "In our tests against measurements, in r²SCAN, electronic permittivities of main-group and closed-shell compounds were typically 4% too high (65 crystals), and static ones from 20 to 40 were 16% off (20, mostly measured at room temperature)."}, "notes": ["The indices and the reflectance, at normal incidence, hold well below the gap and above the vibrations, and the polarisability is by Clausius and Mossotti's relation. A single permittivity is a mean over directions, and the single index and the reflectance follow from the mean electronic permittivity. The principal indices are listed lowest first, and the birefringence is their spread.", "Tensors have x along a and y in the plane of a and b, and a Born tensor is that of the atom at its site's listed position, with a row for each direction of the field. An element's sites are numbered in the structure's order.", "The listed frequencies are harmonic, at Γ and transverse, with each degenerate set given once. Stability away from Γ wasn't calculated.", "The static permittivity is for a cell that keeps its shape, so it leaves out any part from a piezoelectric strain.", "The values leave out spin–orbit coupling.", "The remaining notes are on the crystal's structure and ground state.", "The gap in r²SCAN+rVV10 is typically 20 to 30% too narrow, by our tests.", "With spin–orbit coupling a gap in r²SCAN+rVV10 is usually too narrow, so it needn't be nearer the real one than the gap without."], "caution": "Some of these results are doubtful; see the notes after them.", "values": {"static_permittivity": 28.3, "electronic_permittivity": 7.69, "ionic_permittivity": 20.6, "refractive_index": 2.77, "principal_refractive_indices": [2.701, 2.779, 2.836], "birefringence": 0.135, "reflectance_below_the_gap": 0.221, "electronic_polarisability_Å3_per_formula_unit": 40.5, "static_permittivity_tensor": [[36.3, 0, -1.4], [0, 28.1, 0], [-1.4, 0, 20.4]], "electronic_permittivity_tensor": [[7.61, 0, 0.18], [0, 8.04, 0], [0.18, 0, 7.4]], "born_charges_e": [{"site": "Tl1", "mean": 2.07, "tensor": [[1.56, 0.1, -0.16], [0.06, 2.61, -0.27], [-0.02, -0.15, 2.04]]}, {"site": "Tl2", "mean": 2.01, "tensor": [[2.48, -0.27, -0.02], [-0.18, 1.55, -0.17], [-0.02, -0.13, 1.99]]}, {"site": "Tl3", "mean": 1.95, "tensor": [[2.41, 0.05, 0.31], [0.01, 1.87, -0.12], [0.25, -0.3, 1.56]]}, {"site": "Tl4", "mean": 2.12, "tensor": [[1.82, -0.14, -0.01], [-0.1, 2.51, 0.11], [-0.02, 0.16, 2.04]]}, {"site": "Ge", "mean": 2.82, "tensor": [[2.97, 0.09, 0.18], [-0.04, 2.75, -0.01], [0.02, -0.09, 2.73]]}, {"site": "S1", "mean": -2.8, "tensor": [[-2.93, 0.19, -0.17], [-0.13, -2.74, -0.17], [-0.24, 0.11, -2.71]]}, {"site": "S2", "mean": -2.75, "tensor": [[-2.98, -0.33, 0.06], [-0.53, -2.96, -0.73], [0.34, -0.73, -2.31]]}, {"site": "S3", "mean": -2.65, "tensor": [[-2.74, -0.09, 0.17], [-0.34, -2.6, -0.23], [0.08, -0.11, -2.62]]}, {"site": "S4", "mean": -2.76, "tensor": [[-2.6, -0.23, -0.38], [-0.53, -2.97, -0.22], [-0.37, -0.22, -2.72]]}], "infrared_active_frequencies_cm-1": [18, 20, 26, 27, 28, 29, 31, 32, 36, 36, 39, 39, 42, 45, 48, 53, 55, 56, 59, 67, 67, 75, 82, 85, 93, 100, 102, 109, 114, 114, 119, 136, 139, 167, 169, 177, 181, 188, 189, 199, 202, 212, 216, 346, 349, 363, 365, 370, 372, 375, 377], "permittivity_that_each_adds": [4.31, 1.08, 0.13, 0.61, 0.0, 0.27, 0.23, 0.51, 0.0, 0.16, 0.43, 0.05, 0.28, 0.1, 0.2, 0.13, 0.0, 0.1, 1.12, 0.05, 0.25, 1.94, 0.74, 2.62, 0.56, 0.9, 0.81, 0.12, 0.02, 0.02, 0.08, 0.08, 0.07, 0.02, 0.04, 0.07, 0.37, 0.07, 0.05, 0.65, 0.21, 0.31, 0.22, 0.06, 0.0, 0.18, 0.08, 0.01, 0.09, 0.16, 0.01], "other_optical_frequencies_cm-1": [], "highest_polar_longitudinal_frequency_cm-1": 391}, "structure": {"cell": {"a": 12.585, "b": 11.177, "c": 7.548, "beta": 112.21}, "sites": [["Tl", "4a", 0, 0.007, 0], ["Tl", "4a", 0.0919, 0.2939, 0.9849], ["Tl", "4a", 0.1627, 0.3714, 0.5048], ["Tl", "4a", 0.2978, 0.1136, 0.4102], ["Ge", "4a", 0.3719, 0.2121, 0.9559], ["S", "4a", 0.2009, 0.1444, 0.7662], ["S", "4a", 0.3459, 0.3602, 0.1311], ["S", "4a", 0.4582, 0.2812, 0.7704], ["S", "4a", 0.4701, 0.0606, 0.1367]], "relaxed_in": "r²SCAN+rVV10", "starting_structure": "a measured one from the Crystallography Open Database"}, "ground_state": {"method": "r²SCAN+rVV10", "program": "dft", "energy_above_hull_meV_per_atom": 0, "magnetic_order": "none"}, "notes_on_the_results": {"notes": ["Of the 20.6 that the ions add to the mean permittivity, 4.31 comes from the vibration at 18 cm⁻¹ (kinetic energy 86% Tl and 11% S), 2.62 from that at 85 cm⁻¹ (39% S, 33% Tl and 28% Ge) and 1.94 from that at 75 cm⁻¹ (43% Tl, 42% S and 15% Ge). The polar vibrations' mean frequency, weighted by what each adds and taken over inverse squares, is 32 cm⁻¹.", "The lowest optical vibration's kinetic energy is 86% Tl and 11% S, and the highest one's 66% S and 34% Ge.", "The lowest frequency is too near zero to tell whether the crystal would distort, since for such a vibration a real one under 20 cm⁻¹ can't be told from an imaginary one."]}, "run_times": {"this_property": ["r²SCAN+rVV10 finite-difference Γ-point phonons with their ground state (18 atoms, 36 k-points): 7.0 min on 16 vCPUs (Intel Xeon).", "r²SCAN DFPT permittivity and Born charges with their ground state (18 atoms, 36 k-points, further k-points of its own for the field's response): 29 s on 16 vCPUs (AMD EPYC).", "Together these used 2.0 vCPU-hours."]}}